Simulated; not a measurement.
{"fragment": "AlH(acac)", "formula": "AlC5H8O2", "abbreviations": {"acac": "acetylacetonate, C5H7O2"}, "face": "NiAl(100)", "about": "Part of a network of reactions for the thermal atomic layer deposition of NiAl on itself. The slab was cut from the crystal at rev-vdW-DF2's lattice (a = 2.881 Å), and is 8.6 Å thick, with its lowest 57% of atoms held and Al outermost. In rev-vdW-DF2 its surface energy is 26% above that of the lowest face that was tried, (110), at chemical potentials midway between those of the film's equilibria with its two neighbouring solids. In rev-vdW-DF2's tests of this slab with Cl, CO and an adatom, a finer k-mesh than the energies' moved an energy of adsorption by up to 0.02 eV (1.4%), a wider cell (where the site was the same) by 0.007 eV (0.4%), and more held layers by 0.03 eV (1.9%), where the percentages are of those energies' mean size.", "method": "Plane-wave PAW DFT. rev-vdW-DF2 made the structures and vibrations, from starts that learned potentials proposed, and r²SCAN+rVV10, optB88-vdW and RPBE are single points on those structures. optB88-vdW is close kin to rev-vdW-DF2, so their agreement shows little, and RPBE has no dispersion, so it binds large fragments too weakly. A star marks what is adsorbed. Each fragment is alone in its cell on a clean face, where a film that grows is crowded and rough. Energies are electronic, with no zero-point energy unless they say so. The slab is Al48Ni36, with its lowest 48 atoms held, in a cell of 1.00 nm² by 25 Å, with a dipole correction. Its k-mesh is 2×2 shifted for structures and 3×3 shifted for energies, which are extrapolated from a Gaussian smearing of 0.2 eV. Each energy had a search for lower electronic states. rev-vdW-DF2's also tested for a magnet, and the other methods have spin only where it found one. Free molecules and solids were relaxed in rev-vdW-DF2 too, in cells and meshes of their own, and each method has one cutoff for them and the slab. Atoms count as bonded within 1.22 times the sum of their covalent radii plus 0.1 Å, and hollows of different stacking aren't told apart. Wavenumbers are with the slab held still, so by the reduced mass the stretch of a bond to one of its atoms is too low, by up to about half where that atom is much the lighter.", "search": "The learned potential PET-MAD relaxed 112 starts, which were made by docking it at random sites. It then tried 96 changes to the lowest. Another learned potential relaxed 144 more starts. DFT relaxed 5 of the proposed structures.", "known_errors": ["Against 9 binding energies of H, O and small molecules on Ru, Rh and Ir, derived from measurements, the mean absolute error was 0.33 eV (29% of the mean size) in rev-vdW-DF2, 0.49 (43%) in r²SCAN+rVV10, 0.33 (29%) in optB88-vdW and 0.29 (25%) in RPBE. In rev-vdW-DF2, all of them were too strong. RPBE's error is mostly that of NH₃ and two alkanes, which it binds too weakly or not at all. In rev-vdW-DF2, 7 differences between them of over 0.2 eV (0.61 on average) were 25% off, and 100% had the right sign. So rev-vdW-DF2 missed our pass mark (0.2 eV and 25%, with differences under 50% off and 85% right in sign). Trends between faces are barely tested. No measured case had a halogen, a precursor or a large ligand, or was on Mo or a compound.", "In all 26 whole reactions that were checked against tabulated enthalpies (of metal halides, carbonyls and RuO₄), all four methods put the way from the gaseous precursor to the film too far uphill, by a mean 1.6 to 1.9 eV a molecule (47% to 57% of the mean size). Their spread doesn't show this error, and how it's shared among the steps is unknown.", "A random 75 early fragments were searched again, about three times as hard and from another seed. In rev-vdW-DF2 that found a state over 0.1 eV lower (3% of a mean formation energy) in 6 of them, by at most 0.8 eV. The larger ones among them had had about 50 to 65 starts on PET-MAD, where later ones have 112."], "first_starts_that_became_something_else_on_PET-MAD": {"Al(acac)* + H*": 11, "AlHO(CH3CCHC(CH3)O)*": 1, "AlH(cyclo[C(CH3)(O)C(CH3)(O)CH])*": 1}, "formation_energy_eV": {"reaction": "Al(solid) + 5 CH4(g) + 2 H2O(g) → AlH(acac)* + 8 H2(g)", "rev-vdW-DF2": 1.09, "r²SCAN+rVV10": 1.53, "optB88-vdW": 0.66, "RPBE": 3.61, "range": "2.95 eV, 171% of their mean size (0.87 eV without RPBE)", "signs": "agree"}, "in_rev-vdW-DF2": {"bonded": "Al to 3 Al; C to 1 Al; O to 1 Al (×2)", "bonds_to_the_slab_Å": {"Al1–Al(s)": [2.76, 2.85, 3.17], "C6–Al(s)": [2.14], "O7–Al(s)": [1.84], "O15–Al(s)": [1.88]}, "own_bonds_Å": {"C2–C6": 1.52, "Al1–O7": 1.88, "C6–O7": 1.5, "C6–C8": 1.48, "C8–C10": 1.36, "C10–C11": 1.49, "Al1–O15": 1.94, "C10–O15": 1.41, "Al1–H16": 1.59}, "bader_charge_e": -1.67, "bader_charges_e": {"Al1": 1.61, "C2": 0.03, "C6": -0.12, "O7": -1.43, "C8": -0.08, "C10": 0.37, "C11": 0.03, "O15": -1.45}, "work_function_eV": {"clean": 4.22, "with_it": 3.89}, "largest_move_of_a_slab_atom_Å": 0.23, "poses_and_their_eV_above_it_on_the_structures_mesh": [["Al to 3 Al; C to 1 Al; O to 1 Al (×2)", 0.0], ["Al to 3 Al; O to 1 Al (×2); C to 1 Al", 0.02], ["Al to 3 Al; O to 1 Al (×2); C to 1 Al", 0.14], ["Al to 4 Al; C to 1 Al; O to 1 Al (×2); H to 1 Al", 0.23]], "structure_Å": "Al1 0.00 0.00 2.23; C2 -0.33 -3.79 3.02; H3 0.60 -4.23 2.62; H4 -1.01 -4.62 3.27; H5 -0.08 -3.24 3.94; C6 -0.97 -2.87 1.98; O7 0.02 -1.79 1.68; C8 -2.23 -2.29 2.49; H9 -2.87 -2.98 3.05; C10 -2.64 -0.99 2.46; C11 -3.81 -0.45 3.20; H12 -4.42 -1.25 3.65; H13 -3.46 0.22 4.01; H14 -4.46 0.16 2.54; O15 -1.89 0.00 1.81; H16 0.04 0.19 3.81; Al(s) 1.65 0.84 0.18; Al(s) -2.20 0.09 -0.05; Al(s) 0.24 -1.58 -0.13; Al(s) -1.36 -3.83 0.10"}, "run_times": ["a search for a fragment's poses with the learned potential PET-MAD (100 atoms): 616 s on 16 vCPUs (Intel Xeon).", "relaxations with a learned potential, and not DFT (100 atoms): 10 s on one shared H100.", "rev-vdW-DF2 relaxation of a slab, 6 runs (84 to 100 atoms): 53 to 217 s each on 16 vCPUs (AMD EPYC, Intel Xeon).", "rev-vdW-DF2 single point on a slab, with a search for lower electronic states, 3 runs (84 to 100 atoms): 25 to 799 s each on 16 vCPUs (AMD EPYC, Intel Xeon).", "r²SCAN+rVV10 single point on a slab, with a search for lower electronic states, 2 runs (84 to 100 atoms): 160 to 214 s each on 16 vCPUs (AMD EPYC, Intel Xeon).", "optB88-vdW single point on a slab, with a search for lower electronic states, 2 runs (84 to 100 atoms): 37 to 77 s each on 16 vCPUs (AMD EPYC, Intel Xeon).", "RPBE single point on a slab, with a search for lower electronic states, 2 runs (84 to 100 atoms): 42 to 58 s each on 16 vCPUs (AMD EPYC, Intel Xeon).", "rev-vdW-DF2 force constants of an adsorbate by finite differences in the DFT code, 3 runs (100 atoms): 528 to 945 s each on 16 vCPUs (Intel Xeon)."]}